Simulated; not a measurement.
{"formula": "VFe6Al5", "space_group": "P2/m", "property": "altermagnetism and spin splitting", "method": {"name": "r²SCAN", "program": "dft", "known_error": "Its classing of a given order agreed with a second analysis for all 137 antiferromagnets in our tests, so it is as sure as the calculated order and structure."}, "notes": ["These values belong to the calculated collinear order, which may well not be the real one, and another order would have others.", "The remaining notes are on the crystal's structure and ground state.", "r²SCAN puts the magnetic metals Cr, Fe and Co too low in energy beside many of their compounds, so one that has been made can seem unstable, most of all where that element is among its competing phases.", "r²SCAN can give a metal moments that are too large, or that the real one lacks, and can choose the wrong order."], "caution": "The crystal's structure or ground state is in some doubt; see the notes after the results.", "values": {"is_altermagnet": false, "largest_spin_moment_within_a_sphere_μB": 2.08, "best_other_order_less_best_altermagnet_meV_per_magnetic_atom": -30}, "structure": {"cell": {"a": 4.068, "b": 5.836, "c": 6.385, "beta": 105.89}, "sites": [["V", "1a", 0, 0, 0], ["Fe", "2j", 0.5, 0.2453, 0], ["Fe", "4o", 0.1395, 0.2483, 0.3439], ["Al", "1b", 0, 0.5, 0], ["Al", "2m", 0.3648, 0, 0.6775], ["Al", "2n", 0.3633, 0.5, 0.6775]], "relaxed_in": "r²SCAN", "starting_structure": "a guess, made by putting other elements into a known structure and scaling its cell"}, "ground_state": {"method": "r²SCAN", "program": "dft", "energy_above_hull_meV_per_atom": 70, "magnetic_order": "antiferromagnetic"}, "notes_on_the_results": {"notes": ["In the calculated order, spins are parallel out to 2.55 Å, and opposed in all of the Fe1–Fe1 pairs at 2.86 Å and in all of the Fe2–Fe2 pairs at 2.90 Å. An element's sites are numbered as they come in the structure. The real crystal's pattern can be another.", "It isn't an altermagnet, since a translation takes one spin's atoms to the other's, which makes the two spins' bands the same at every k-point. Of the orders that were searched, the best altermagnet lies 30 meV per Fe higher. That compares the best order of each sort on the structure and k-points of the search's rougher runs, and so leaves out what each gains by relaxing.", "The remaining notes are on the crystal's structure and ground state.", "The crystal's relaxation began in space group Cmmm with 12 atoms in the primitive cell, and didn't keep that symmetry.", "Against the structure on which the magnetic orders were first compared, the lowest one's relaxation strains the crystal by up to 2.4% and shifts atoms by up to 0.13 Å."]}}